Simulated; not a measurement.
{"formula": "Ba2AgZn4In3", "space_group": "P-4m2", "property": "electric field gradients and quadrupole couplings", "method": {"name": "r²SCAN", "program": "dft", "known_error": "In our tests on 74 crystals, 83 quadrupole couplings of various elements lay typically 10% from the measured ones, and within 25% four times in five, though small ones can be far off."}, "notes": ["The gradients are for atoms at rest. Vzz is the tensor's principal value of largest size. A coupling is the size of eQVzz/h, for the isotope's tabulated quadrupole moment Q (Stone, IAEA, INDC(NDS)-0833, 2021). A site's number counts its element's sites in the structure's order.", "Spin–orbit coupling is left out, which can move the gradients at and beside In. In our tests it moved some heavy elements' by next to nothing, and Bi's in Bi₂Se₃ by over half.", "At Ba, Ag, Zn1, Zn2 and Zn3, a coarser mesh of k-points may change the gradient by up to a quarter, or by 0.04 × 10²¹ V/m² where it is small."], "structure": {"cell": {"a": 4.772, "c": 10.982}, "sites": [["Ba", "2g", 0, 0.5, 0.2523], ["Ag", "1a", 0, 0, 0], ["Zn", "1c", 0.5, 0.5, 0.5], ["Zn", "1d", 0, 0, 0.5], ["Zn", "2g", 0, 0.5, 0.8788], ["In", "1b", 0.5, 0.5, 0], ["In", "2g", 0, 0.5, 0.6285]], "relaxed_in": "r²SCAN", "starting_structure": "a calculated one from the Alexandria database"}, "values": {"sites": {"Ba": {"Vzz_1e21_V_per_m2": -2.97, "asymmetry": 0.31, "isotope": "137Ba", "quadrupole_coupling_size_MHz": 17.0, "highest_NQR_line_MHz": 8.61}, "Ag": {"Vzz_1e21_V_per_m2": 10.4, "asymmetry": 0.0}, "Zn1": {"Vzz_1e21_V_per_m2": -2.22, "asymmetry": 0.0, "isotope": "67Zn", "quadrupole_coupling_size_MHz": 6.55, "highest_NQR_line_MHz": 1.96}, "Zn2": {"Vzz_1e21_V_per_m2": -1.92, "asymmetry": 0.0, "isotope": "67Zn", "quadrupole_coupling_size_MHz": 5.65, "highest_NQR_line_MHz": 1.7}, "Zn3": {"Vzz_1e21_V_per_m2": 3.47, "asymmetry": 0.47, "isotope": "67Zn", "quadrupole_coupling_size_MHz": 10.2, "highest_NQR_line_MHz": 2.95}, "In1": {"Vzz_1e21_V_per_m2": -2.86, "asymmetry": 0.0, "Vzz_axis": "along c", "isotope": "115In", "quadrupole_coupling_size_MHz": 53.3, "highest_NQR_line_MHz": 8.89}, "In2": {"Vzz_1e21_V_per_m2": 2.85, "asymmetry": 0.42, "Vzz_axis": "along c (towards a neighbouring Zn)", "isotope": "115In", "quadrupole_coupling_size_MHz": 53.2, "highest_NQR_line_MHz": 8.73}}}, "ground_state": {"method": "r²SCAN", "program": "dft", "energy_above_hull_meV_per_atom": 69, "magnetic_order": "none"}, "notes_on_the_results": {"notes": ["By Löwdin's projections, In1's p orbital along the axis of Vzz holds 0.93 electrons, and the two across it 1.00 each on average; In2's p orbital along the axis of Vzz holds 0.95 electrons, and the two across it 0.96 each on average. These counts move charge from anions to cations, so they compare only between sites with like neighbours, and to about 0.03 electron. In our tests an imbalance of under 0.2 electron followed the gradient poorly."]}, "run_times": {"this_property": ["r²SCAN single point with electric field gradients, 2 runs (10 atoms): 18 s (768 k-points) and 28 s (1,620 k-points) on 16 vCPUs (AMD EPYC).", "r²SCAN single point (10 atoms, 384 k-points): 55 s on 4 vCPUs (Intel Xeon).", "Together these used 16 vCPU-minutes."]}}